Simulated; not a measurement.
{"formula": "Ba2NBr", "space_group": "R-3m", "property": "electronic permittivity and Born charges", "method": {"name": "HSE06 perturbation theory, with the ions held, on the structure from r²SCAN+rVV10", "program": "dft", "known_error": "In our tests of HSE06 on 19 crystals without moments, the electronic permittivity was typically 2% from the measured one, and at worst 35% too low."}, "notes": ["The indices and the reflectance, at normal incidence, hold well below the gap and above the vibrations, and the polarisability is by Clausius and Mossotti's relation. A single permittivity is a mean over directions, and the single index and the reflectance follow from the mean electronic permittivity. The principal indices are listed lowest first, and the birefringence is their spread.", "Tensors have x along a and y in the plane of a and b, and a Born tensor is that of the atom at its site's listed position, with a row for each direction of the field.", "The structure's stability wasn't tested in HSE06.", "The remaining notes are on the crystal's structure and ground state.", "A real form can lie above another if it is made at high pressure or temperature. DFT can also misrank two forms, as r²SCAN puts rutile above anatase, and hcp Co above bcc.", "The gap in r²SCAN+rVV10 is typically 20 to 30% too narrow, by our tests."], "caution": "Some of these results are doubtful; see the notes after them.", "values": {"electronic_permittivity": 4.68, "refractive_index": 2.16, "principal_refractive_indices": [2.104, 2.192, 2.192], "birefringence": 0.088, "reflectance_below_the_gap": 0.135, "electronic_polarisability_Å3_per_formula_unit": 15.1, "electronic_permittivity_tensor": [[4.8, 0, 0], [0, 4.8, 0], [0, 0, 4.42]], "born_charges_e": [{"site": "Ba", "mean": 2.47, "tensor": [[2.58, 0, 0], [0, 2.58, 0], [0, 0, 2.25]]}, {"site": "N", "mean": -3.41, "tensor": [[-3.89, 0, 0], [0, -3.89, 0], [0, 0, -2.45]]}, {"site": "Br", "mean": -1.54, "tensor": [[-1.28, 0, 0], [0, -1.28, 0], [0, 0, -2.05]]}]}, "structure": {"cell": {"a": 4.11, "c": 23.607}, "sites": [["Ba", "6c", 0, 0, 0.2714], ["N", "3a", 0, 0, 0], ["Br", "3b", 0, 0, 0.5]], "relaxed_in": "r²SCAN+rVV10", "starting_structure": "a calculated one from the Materials Project"}, "ground_state": {"method": "r²SCAN+rVV10", "program": "dft", "energy_above_hull_meV_per_atom": 7, "magnetic_order": "none"}, "notes_on_the_results": {"notes": ["Where the gap without exact exchange is narrow or closed, as it is here, HSE06's electronic permittivity can be far off.", "The remaining notes are on the crystal's structure and ground state.", "The crystal lies 7 meV per atom above another structure of this formula, one from our own calculations in space group P-3m1."]}, "run_times": {"this_property": ["HSE06 single point (4 atoms, 81 k-points): 7 s on 16 vCPUs (AMD EPYC).", "HSE06 DFPT permittivity and Born charges with their ground state (4 atoms, 81 k-points, further k-points of its own for the field's response): 29 s on 16 vCPUs (Intel Xeon).", "Together these used 9.6 vCPU-minutes."]}}